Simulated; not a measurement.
{"formula": "Zr3Pt5", "space_group": "P4/mmm", "property": "Bader charges", "method": {"name": "r²SCAN, with Bader's analysis of the density", "program": "our DFT code", "known_error": "In our tests on over 100 crystals, our DFT code's and VASP's mean charges of an element differed by 0.01 e in the median, and by about 0.3 e at most, in perchlorates, where our DFT code's match a calculation with all the electrons."}, "notes": ["Sites are numbered by element in the order of the structure's list, and are given only where an element's atoms differ by 0.05 e or more.", "A Bader charge is not an oxidation state: in a salt it's usually smaller, and in an alloy it also counts how the atoms share the space.", "Our own script averages the atoms' charges, and gives any maximum of the density on a bond between two like atoms of a non-metal or metalloid to those atoms.", "Electrons between the atoms, as in an electride, count as an atom's unless the density has a maximum there.", "The values leave out spin–orbit coupling."], "values": {"mean_charges_e": {"Zr": 1.86, "Pt": -1.12}, "charges_of_unlike_sites_e": {"Pt1": -1.46, "Pt2": -1.05, "Pt3": -1.01}, "mean_basin_volumes_Å3": {"Zr": 12.4, "Pt": 21.0}}, "structure": {"cell": {"a": 3.497, "c": 11.636}, "sites": [["Zr", "1a", 0, 0, 0], ["Zr", "2h", 0.5, 0.5, 0.3591], ["Pt", "1b", 0, 0, 0.5], ["Pt", "2g", 0, 0, 0.2551], ["Pt", "2h", 0.5, 0.5, 0.1207]], "relaxed_in": "r²SCAN", "starting_structure": "a calculated one from the Alexandria database"}, "ground_state": {"method": "r²SCAN", "program": "our DFT code", "energy_above_hull_meV_per_atom": 36, "magnetic_order": "none"}, "run_times": {"this_property": ["Our DFT code, r²SCAN single point with Bader charges (8 atoms, 588 k-points): 21 s on 4 vCPUs (AMD EPYC)."]}}